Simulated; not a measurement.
{"formula": "La5Se7", "space_group": "C2/m", "property": "optical response and colour of a metal", "method": {"name": "r²SCAN+rVV10", "program": "dft", "known_error": "In our tests on 21 metals, its reflectance near 633 nm missed the measured one by 4 percentage points in the median, but by 19 to 28 in copper, TiN and AuAl₂, and in an earlier test by 38 in VN."}, "notes": ["The spectrum is that of independent particles, without local fields or spin–orbit coupling. The free electrons' damping isn't calculated, but taken as 0.1 eV. The transitions between bands are smeared by 0.1 eV, and their lifetimes, which would smooth peaks and dips, are left out.", "A reflectance is a flat surface's at normal incidence, and the colour is that of its mirror reflection in daylight. They and ε are means over polarisations. The film is free-standing and has that mean ε, and the sunlight is AM1.5G. The sphere is far smaller than the wavelength, and a value for a range is a mean over photon energy.", "r²SCAN+rVV10 misplaces the f levels of La, so the transitions from or to them are unreliable.", "The lowest plasmon is taken as the first energy at which ε₁ rises through zero with an ε₂ under 2, or under 5 if that zero is sharp. The strongest peak of energy loss can lie far higher."], "structure": {"cell": {"a": 14.17, "b": 4.189, "c": 12.566, "beta": 105.29}, "sites": [["La", "2a", 0, 0, 0], ["La", "4i", 0.1129, 0, 0.4217], ["La", "4i", 0.3014, 0, 0.1897], ["Se", "2d", 0, 0.5, 0.5], ["Se", "4i", 0.0429, 0, 0.7845], ["Se", "4i", 0.2608, 0, 0.6497], ["Se", "4i", 0.3404, 0, 0.9496]], "relaxed_in": "r²SCAN+rVV10", "starting_structure": "a calculated one, made by putting other elements into a structure from the Materials Project or the Crystallography Open Database and relaxing it with the learned potential PET-OMat"}, "values": {"unscreened_plasma_energy_of_free_electrons_eV": 1.76, "least_unscreened_plasma_energy_over_polarisations_eV": 0.85, "polarisation_of_plasmon_and_onset": "in the direction in which the crystal conducts best", "lowest_plasmon_eV": 0.95, "interband_onset_eV": 1.89, "width_of_clear_window_above_plasmon_eV": 0.94, "reflectance_percent": {"450 nm": 26, "550 nm": 22, "633 nm": 20, "650 nm": 20}, "permittivity_at_633_nm": {"ε1": 6.9, "ε2": 0.71}, "interband_ε2": {"0.5 eV": 3.8, "0.75 eV": 4.6, "1 eV": 3.4, "1.25 eV": 1.1, "1.5 eV": 0.57, "2 eV": 0.71, "3 eV": 2.2, "5 eV": 8.7}, "colour_CIELAB": {"L*": 54, "a*": 0, "b*": -6, "C*": 6}, "sunlight_absorbed_by_an_opaque_piece_percent": 77, "daylight_through_a_10_nm_film_percent": 80, "width_of_hyperbolic_range_eV": 0.34, "absorption_of_a_small_sphere_in_water_um2_per_um3": {"400 to 700 nm": 2.1, "700 to 1350 nm": 3.5}, "mean_interband_ε2_from_800_to_2500_nm": 2.9}, "ground_state": {"method": "r²SCAN+rVV10", "program": "dft", "energy_above_hull_meV_per_atom": 35, "magnetic_order": "none"}, "notes_on_the_results": {"notes": ["The free electrons' plasma energy is 1.76 eV (2.6 along b, 1.3 at 13° from a and 0.8 at 29° from c). The plasmon is given for light polarised in the direction in which the crystal conducts best. With the transitions between bands, the lowest plasmon lies at 0.95 eV, where that polarisation's ε₁ rises through zero and ε₂, with the free electrons' part, is 1.4.", "Up to 8 eV, the mean ε₂ of the transitions between bands has local peaks of 5.4 at 0.7 eV and 9.1 at 5.8 eV. For light polarised in the direction in which the crystal conducts best, the ε₂ of the transitions between bands first reaches 1 at 1.89 eV. It stays under 1 from the plasmon up to 1.89 eV, which is a clear window of 0.94 eV.", "Between 0.5 and 5 eV, a small sphere of it in water absorbs with its most prominent peak at 0.78 eV, where its cross-section for each volume is 19 μm² per μm³ and ε is −3.4 + 1.8i for the polarisation that absorbs most. By 5 eV that cross-section has risen further, to 34. The sphere's plasmon needs ε₁ near −3.5 and a small ε₂.", "From 0.31 eV to 0.65 eV the crystal is hyperbolic: ε₁ is negative for one polarisation and positive for another, and in both larger in size than ε₂. The loss matters least at 0.38 eV, where ε is −37 + 12i along b and 7.9 + 3.7i at 42° from c. Its lower end is set by the positive ε₁, and just beyond it ε is 3.2 + 3.8i at 45° from c. Its upper end is set by the positive ε₁, and just beyond it ε is 10 + 11i at 7° from a."]}, "run_times": {"this_property": ["r²SCAN+rVV10 single point with independent-particle optics (12 atoms, 180 k-points, 90-point k-mesh for the optics, 242 bands, k·p interpolation between the k-points): 90 s on 16 vCPUs (AMD EPYC)."]}}